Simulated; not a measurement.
{"formula": "GdAlO3", "space_group": "Pnma", "property": "the thermal expansion, the Grüneisen parameter, and the volume and bulk modulus when warm", "method": {"name": "quasi-harmonic phonons, starting from the crystal as relaxed in r²SCAN", "program": "The DFT code; the learned potential PET-OMat", "settings": {"functional": "r2SCAN", "axes": false}, "run_in": "r²SCAN", "by_quantity": ["bulk modulus: r²SCAN, Reuss's bound at 300 K", "Grüneisen parameter: r²SCAN, quasi-harmonic to first order, at 300 K", "heat capacity: r²SCAN, quasi-harmonic to first order, at constant pressure, with the electrons' part, if any, at 300 K", "linear thermal expansion: r²SCAN, quasi-harmonic to first order, at 300 K; a mean over directions", "mean linear thermal expansion: r²SCAN, quasi-harmonic to first order; a mean over directions"], "in_general": "Phonons at a few wavevectors are calculated with the crystal pulled and pushed, after relaxing it in the chosen functional. Grüneisen's relation gives the expansion, at the volume of 0 K. Further anharmonicity and magnetic disorder are left out. For 50 simple crystals at 300 K, PBEsol and r²SCAN were typically 5–10% off measurement, and one time in ten a quarter off (Adachi, 2009; Corruccini and Gniewek, 1961; others). The DFT code gives the forces and stresses. Our own scripts take the compliance and the phonons by finite differences, and sum over the modes. Learned potentials, on structures that they relaxed, usually guide the choice of wavevectors and swelling.", "caveats": ["Learned potentials only chose its wavevectors and screened its stability.", "This first-order formula was chosen here over the full quasi-harmonic one because it matched measured expansions better, and this crystal may have been among those compared."]}, "values": {"mean_linear_thermal_expansion_at_300_K_by_r²SCAN_in_10⁻⁶/K": 6.8, "mean_linear_thermal_expansion_from_300_to_1000_K_by_r²SCAN_in_10⁻⁶/K": 8.5, "mean_Grüneisen_parameter_at_300_K_by_r²SCAN": 1.37, "thermal_pressure_coefficient_at_300_K_by_r²SCAN_in_MPa/K": 4.01, "Reuss_bulk_modulus_at_300_K_by_r²SCAN_in_GPa": "194.3 (and 201.7 at 0 K without vibrations)", "heat_capacity_at_constant_pressure_at_300_K_by_r²SCAN_in_J/(K·mol_of_atoms)": 18.6, "volume_at_300_K_with_vibrations_by_r²SCAN_in_Å³_per_atom": "10.48 (and 10.36 without them)", "mean_linear_thermal_expansion_at_300_K_in_the_full_quasi-harmonic_approximation_by_r²SCAN_in_10⁻⁶/K": 7.0, "share_of_the_positive_part_of_the_expansion_at_300_K_that_modes_with_a_negative_Grüneisen_parameter_cancel_by_r²SCAN_in_%": 0}, "structure": {"cell": {"a": 5.307, "b": 7.444, "c": 5.247}, "sites": [["Gd", "4c", 0.0397, 0.25, 0.491], ["Al", "4a", 0, 0, 0], ["O", "4c", 0.4849, 0.25, 0.5742], ["O", "8d", 0.2147, 0.5394, 0.7152]], "relaxed_in": "r²SCAN", "starting_structure": "a measured one from the Crystallography Open Database"}, "notes_on_the_results": {"notes": ["Thermal expansion, quasi-harmonic to first order, in the DFT code with r²SCAN. The phonons are frozen waves at one special wavevector, in a supercell of 40 atoms, with the crystal pulled and pushed by up to 0.8%. The wavevectors were chosen by the learned potential PET-OMat, which gives 7.7 × 10⁻⁶/K for the mean coefficient, on a structure that the potential relaxed and DFT didn't. In our tests such a set typically missed a denser one's mean coefficient by 1%, and one time in ten by 4%.", "At 300 K the mean linear coefficient is 6.8 × 10⁻⁶/K. The mean coefficient is 2.1 at 100 K, 5.0 at 200 K, 7.8 at 400 K, 8.3 at 500 K, 8.8 at 700 K, 9.1 at 1000 K and 9.3 at 1300 K, and averages 8.5 from 300 to 1000 K. The modes and the stiffness are kept as at 0 K, so a real crystal's coefficient usually rises further when hot.", "At 300 K the coefficient is the mean Grüneisen parameter, 1.37, times the heat capacity, 2.92 J/(K cm³), over three times the bulk modulus, 196.3 GPa by Reuss's bound, all at the volume that zero-point motion gives at 0 K. The first two multiply to the thermal pressure coefficient, by which the pressure rises at fixed volume: 4.01 MPa/K. The full quasi-harmonic approximation, which lets the crystal soften as it swells and here, as a simplification, takes each frequency as a straight line in the strain, gives 7.0 × 10⁻⁶/K, and in insulators tends to overshoot.", "The lowest third of the modes, at 181 cm⁻¹ on average and with 57% of their kinetic energy on Gd, have a Grüneisen parameter of 1.23, and add 2.6 × 10⁻⁶/K to the mean coefficient. For the middle third (391 cm⁻¹, 69% on O) those are 1.35 and 2.3, and for the highest (593 cm⁻¹, 78% on O) 1.64 and 2.0. In our test, a finer set of wavevectors typically moved such a parameter by under 0.1, but by up to 0.4, and a frequency by up to 6%. No mode at these wavevectors has a negative Grüneisen parameter.", "Zero-point motion changes the static crystal's volume by +0.82%, and warming to 300 K by a further +0.32%, which makes 10.48 Å³ per atom. That takes the bulk modulus from the static crystal's 201.7 GPa to 194.3. The heat capacity at 300 K is 18.4 J/(K·mol of atoms) at constant volume, and 18.6 at constant pressure.", "The calculated modes' frequencies follow, in cm⁻¹ at the volume of 0 K, with each one's Grüneisen parameter under an even pressure in brackets. At q = (1/2, 1/2, 1/2): 4 × 90 (1.33), 4 × 110 (1.56), 4 × 141 (0.95), 4 × 271 (0.81), 4 × 292 (1.50), 4 × 310 (1.13), 4 × 368 (1.54), 4 × 383 (1.32), 4 × 420 (1.40), 4 × 474 (1.36), 4 × 482 (1.54), 4 × 543 (1.94), 4 × 611 (2.07), 4 × 626 (0.99), 4 × 702 (1.63). Here q is in the reciprocal axes of the conventional cell.", "In DFT the crystal is stable at the wavevectors that were calculated, near the volume that zero-point motion gives it, and hasn't been tested elsewhere. It is stable throughout the zone in the learned potential PET-OMat, on a structure that the potential relaxed and DFT didn't. Left out are defects, melting and other changes of phase, and any anharmonicity beyond the modes' shift with strain. The spins keep their order at 0 K, so what its loss does to the volume, which makes Invar and other magnets shrink, is left out too."], "on_the_method": {"caveats": ["The wavevectors were chosen by the learned potential PET-OMat, which gives 7.7 × 10⁻⁶/K for the mean coefficient, on a structure that the potential relaxed and DFT didn't. In our tests such a set typically missed a denser one's mean coefficient by 1%, and one time in ten by 4%.", "For the middle third (391 cm⁻¹, 69% on O) those are 1.35 and 2.3, and for the highest (593 cm⁻¹, 78% on O) 1.64 and 2.0. In our test, a finer set of wavevectors typically moved such a parameter by under 0.1, but by up to 0.4, and a frequency by up to 6%."]}}, "run_times": {"this_calculation": ["The learned potential PET-OMat, relaxation, and quasi-harmonic phonons in supercells (20-atom unit cell): 2.1 min on 4 vCPUs (AMD EPYC).", "r²SCAN single point, 40 runs (spin-polarised): from 19 s (20 atoms, 120 k-points) to 2.0 min (40 atoms, 3×3×3 k-mesh) on 16 vCPUs, summing to 35 min.", "Together these used 9.3 vCPU-hours."]}}